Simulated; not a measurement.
{"material": "amorphous Si₄₅Zn₂₉Ti₁₆Al₁₀ oxide", "family": "silicate glasses and oxynitrides", "design": {"base": "Si", "second": "Al", "second_percent": 10, "third": "Ti", "third_percent": 16, "fourth": "Zn", "fourth_percent": 29, "nitrogen": 0}, "nominal_atomic_percent": {"Al": 3.76, "O": 62.41, "Si": 16.92, "Ti": 6.02, "Zn": 10.9}, "method": "One cell of this glass, which learned potentials quenched from the melt and DFT then relaxed. One cell's values scatter about the glass's. Springs kept the hot anions from pairing. So fast a quench leaves more disorder than a real glass has, and the composition may really crystallise or unmix. VASP then calculated the cells in r²SCAN+rVV10 at one k-point, without spin. A cell counts as relaxed if no force is over 0.15 eV/Å. A learned potential proposes how the ions follow a strain or a field, and directions in which it slides are pinned. That can leave one cell's modulus a fifth too high. The moduli are Voigt's averages, an upper bound. Neighbours are counted within 1.32 times the cation's usual distance to its three nearest anions, and their means are over the cations. The mean bond length averages each kind of bond's median. The formation energy is from the elements' crystals and molecules, whose runs had their own cutoff and k-meshes, with no correction. The electrons' responses are plain r²SCAN's. The spectrum is of independent electrons on a finer mesh, with the empty bands raised by HSE06's shift. Tauc's line is fitted where α is 30,000 to 200,000 per cm, and no gap is given where it ends well below the cells' lowest transitions. The index is at 633 nm, from ε∞ in a finite field, with that spectrum's dispersion.", "check_against_measurements": {"summary": "Against measurements on dense films and bulk glasses of oxides and oxynitrides, this method's mean error, and its root-mean-square error in a change, were: density 1% low and 5% (45 cases); Young's modulus 18% low and 21% (29 cases); index 1% high and 3% (34 cases); dielectric constant κ 3% low and 37% (76 cases); Tauc gap 13% low and 23% (31 cases, and 1 with no value). Over amorphous materials of all sorts, they were 1% high and 2% for 50 bond lengths, and 1% high and 13% for 53 coordination numbers. No formation energy or thermal conductivity was compared.", "properties": {"density": {"bar": "met", "least_change_taken_as_resolved": "12%"}, "Young's modulus": {"bar": "missed, with an error in a change of 21% (23% among films), against a bar of 11% and 64% for predicting no change", "least_change_taken_as_resolved": "26%"}, "refractive index": {"bar": "missed, with an error in a change of 4.1% among films, against a bar of 3.5% and 19% for predicting no change", "least_change_taken_as_resolved": "7%"}, "dielectric constant κ": {"bar": "missed, with an error in a change of 37% (45% among films), against a bar of 15% and 90% for predicting no change", "least_change_taken_as_resolved": "57%"}, "Tauc gap": {"bar": "missed, with an error in a change of 23%, against a bar of 9% and 39% for predicting no change", "least_change_taken_as_resolved": "26%"}, "mean bond length": {"bar": "missed, with an error in a change of 2.7% among films, against a bar of 2% and 22% for predicting no change", "least_change_taken_as_resolved": "4%"}, "mean coordination number": {"bar": "missed, with an error in a change of 13% (15% among films), against a bar of 10% and 69% for predicting no change", "least_change_taken_as_resolved": "17%"}}}, "atoms_in_the_cell": {"Al": 4, "O": 63, "Si": 17, "Ti": 6, "Zn": 11}, "density_g_per_cm3": 3.438, "youngs_modulus_gpa": 96.484, "mean_coordination": 4.395, "mean_bond_length_angstrom": 1.812, "formation_energy_ev_per_atom": -2.736, "static_dielectric_constant": 8.385, "refractive_index": 1.762, "tauc_gap_ev": 4.59, "bulk_modulus_gpa": 78.123, "shear_modulus_gpa": 37.277, "electronic_dielectric_constant": 3.026, "hse06_gap_between_levels_at_gamma_ev": 4.369, "failures": [], "structure_from_the_learned_potential": {"cubic_cell_side_angstrom": 10.816, "positions_angstrom": {"Al": [[1.514, 3.588, 6.42], [6.037, 2.882, 3.703], [6.626, 8.382, 6.947], [4.65, 4.78, 5.461]], "O": [[6.554, 9.969, 2.854], [9.486, 2.107, 5.8], [9.695, 4.518, 4.918], [4.591, 3.238, 4.716], [0.456, 4.735, 7.112], [8.426, 6.019, 3.335], [0.994, 1.908, 7.095], [6.176, 9.984, 7.66], [1.991, 4.747, 3.418], [1.658, 0.141, 0.799], [5.77, 3.288, 10.343], [7.686, 2.829, 4.13], [2.117, 0.379, 4.741], [5.34, 5.054, 7.139], [7.598, 9.987, 10.059], [8.306, 9.176, 6.724], [0.089, 6.696, 3.852], [5.272, 1.244, 3.538], [7.415, 6.819, 5.797], [6.094, 5.101, 4.408], [1.367, 1.281, 9.464], [3.38, 2.264, 0.041], [0.869, 2.735, 0.906], [3.939, 3.162, 8.519], [10.433, 10.441, 5.558], [1.296, 2.859, 4.847], [6.455, 7.474, 3.275], [10.804, 1.475, 3.223], [6.716, 5.487, 0.571], [1.066, 9.331, 3.183], [9.143, 10.053, 1.578], [5.21, 1.006, 9.14], [5.006, 7.978, 6.274], [5.948, 3.399, 2.015], [2.751, 2.368, 2.598], [3.782, 10.031, 2.971], [3.849, 0.332, 6.923], [10.445, 4.415, 2.447], [3.981, 9.594, 9.183], [1.324, 9.435, 7.942], [4.13, 5.431, 2.145], [10.482, 3.24, 9.111], [3.605, 5.735, 9.106], [3.083, 4.433, 6.588], [8.928, 8.781, 4.202], [2.001, 8.014, 10.457], [5.265, 7.858, 0.136], [0.361, 6.982, 8.522], [10.681, 8.006, 6.202], [2.792, 8.742, 4.991], [3.709, 6.266, 4.741], [2.424, 7.247, 6.913], [9.954, 8.789, 10.101], [5.142, 0.307, 0.987], [9.727, 0.739, 8.44], [2.374, 7.275, 2.684], [8.262, 3.283, 0.56], [10.76, 5.535, 10.474], [8.644, 5.442, 8.466], [7.718, 4.002, 6.497], [7.901, 8.046, 0.918], [10.783, 7.655, 1.486], [6.769, 7.197, 8.282]], "Si": [[5.175, 10.815, 2.53], [9.912, 5.414, 3.597], [3.55, 7.608, 5.804], [3.947, 4.687, 8.001], [1.826, 1.646, 0.191], [7.104, 6.322, 4.233], [0.072, 1.785, 8.524], [2.491, 9.849, 3.894], [4.744, 10.611, 8.118], [6.814, 3.864, 0.674], [0.992, 7.935, 7.373], [8.602, 3.361, 5.309], [4.62, 2.367, 9.739], [9.565, 9.077, 5.69], [8.715, 9.29, 0.181], [0.813, 7.705, 2.815], [3.028, 5.906, 3.206]], "Ti": [[7.277, 5.583, 7.292], [7.853, 8.807, 2.718], [0.333, 7.376, 10.484], [10.419, 5.086, 8.622], [1.135, 3.134, 2.902], [0.086, 1.313, 5.048]], "Zn": [[3.772, 7.479, 9.795], [0.08, 10.759, 1.976], [8.172, 10.53, 8.258], [10.023, 3.877, 0.526], [6.911, 6.98, 10.169], [5.645, 9.76, 10.624], [4.027, 3.468, 1.695], [3.478, 1.747, 4.403], [2.028, 9.883, 9.833], [5.551, 6.662, 1.649], [2.007, 0.048, 6.86]]}}, "structure_relaxed_by_dft": {"cubic_cell_side_angstrom": 10.789, "positions_angstrom": {"Al": [[1.5, 3.581, 6.407], [6.03, 2.865, 3.689], [6.617, 8.362, 6.915], [4.644, 4.771, 5.445]], "O": [[6.542, 9.938, 2.798], [9.45, 2.106, 5.843], [9.632, 4.529, 4.947], [4.583, 3.227, 4.702], [0.442, 4.726, 7.095], [8.413, 6.028, 3.321], [1.01, 1.903, 7.085], [6.169, 9.964, 7.626], [2.001, 4.721, 3.382], [1.662, 0.137, 0.823], [5.776, 3.293, 10.277], [7.671, 2.807, 4.139], [2.098, 0.391, 4.718], [5.309, 5.068, 7.128], [7.572, 9.977, 10.025], [8.288, 9.154, 6.69], [0.115, 6.664, 3.87], [5.272, 1.226, 3.54], [7.399, 6.801, 5.796], [6.086, 5.081, 4.392], [1.377, 1.267, 9.457], [3.379, 2.275, 0.048], [0.874, 2.742, 0.912], [3.898, 3.171, 8.499], [10.43, 10.412, 5.56], [1.242, 2.874, 4.834], [6.435, 7.466, 3.268], [10.746, 1.473, 3.223], [6.732, 5.464, 0.565], [1.048, 9.305, 3.171], [9.12, 10.033, 1.566], [5.178, 1.016, 9.088], [4.998, 7.959, 6.247], [5.946, 3.371, 1.998], [2.742, 2.329, 2.607], [3.774, 9.99, 2.956], [3.84, 0.339, 6.855], [10.409, 4.39, 2.47], [3.967, 9.568, 9.126], [1.313, 9.403, 7.92], [4.138, 5.417, 2.123], [10.461, 3.222, 9.102], [3.552, 5.743, 9.082], [3.067, 4.427, 6.552], [8.934, 8.751, 4.175], [1.994, 8.006, 10.453], [5.267, 7.843, 0.123], [0.357, 6.955, 8.513], [10.649, 7.962, 6.182], [2.765, 8.722, 4.979], [3.701, 6.254, 4.716], [2.416, 7.215, 6.894], [9.943, 8.775, 10.06], [5.103, 0.329, 0.962], [9.721, 0.71, 8.427], [2.363, 7.256, 2.653], [8.256, 3.233, 0.544], [10.77, 5.5, 10.462], [8.617, 5.433, 8.497], [7.657, 3.98, 6.519], [7.901, 8.021, 0.902], [10.714, 7.613, 1.495], [6.767, 7.194, 8.262]], "Si": [[5.157, 0.001, 2.506], [9.886, 5.403, 3.615], [3.538, 7.588, 5.784], [3.911, 4.696, 7.976], [1.837, 1.643, 0.215], [7.087, 6.314, 4.227], [0.086, 1.769, 8.51], [2.472, 9.827, 3.873], [4.731, 10.593, 8.063], [6.81, 3.838, 0.659], [0.985, 7.901, 7.356], [8.56, 3.352, 5.334], [4.606, 2.374, 9.705], [9.553, 9.052, 5.667], [8.7, 9.279, 0.161], [0.8, 7.679, 2.808], [3.029, 5.892, 3.18]], "Ti": [[7.258, 5.575, 7.313], [7.848, 8.778, 2.696], [0.334, 7.354, 10.468], [10.4, 5.067, 8.621], [1.132, 3.123, 2.895], [0.057, 1.322, 5.037]], "Zn": [[3.762, 7.482, 9.766], [0.063, 10.748, 1.972], [8.15, 10.508, 8.217], [9.996, 3.877, 0.535], [6.923, 6.964, 10.147], [5.631, 9.748, 10.581], [4.018, 3.45, 1.715], [3.494, 1.715, 4.443], [2.023, 9.866, 9.805], [5.558, 6.654, 1.64], [1.995, 0.024, 6.821]]}}, "run_times": ["melt and quench on the learned potential PET-MAD-S 1.6 (with VASP's single points, to correct its pressure), 6 runs (101 atoms): 6,538 to 7,785 s each on 4 vCPUs (AMD EPYC).", "r²SCAN+rVV10 relaxation in VASP, 6 runs (101 atoms): 734 to 1,823 s each on 16 vCPUs (AMD EPYC, Intel Xeon).", "r²SCAN response to a field in VASP, 4 runs (101 atoms): 1,402 to 2,472 s each on 16 vCPUs (AMD EPYC, Intel Xeon).", "r²SCAN+rVV10 force constants in VASP, 4 runs (101 atoms): 1,120 to 1,859 s each on 16 vCPUs (AMD EPYC, Intel Xeon).", "r²SCAN+rVV10 elastic constants in VASP, 5 runs (101 atoms): 2,259 to 2,854 s each on 16 vCPUs (AMD EPYC, Intel Xeon).", "HSE06 levels in VASP, 4 runs (101 atoms): 220 to 248 s each on 16 vCPUs (AMD EPYC).", "r²SCAN optical spectrum in VASP, 4 runs (101 atoms): 673 to 906 s each on 16 vCPUs (AMD EPYC, Intel Xeon).", "r²SCAN response to a field in VASP (again, by damped steps, as the Born charges had missed their sum rule), 2 runs (101 atoms): 2,201 to 3,002 s each on 16 vCPUs (AMD EPYC).", "r²SCAN+rVV10 elastic constants in VASP, with no result: 2,367 s on 16 vCPUs (AMD EPYC)."]}